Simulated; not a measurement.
{"material": "amorphous SiO₂/largely crystalline HfO₂ with an oxide layer of 50% Na and 50% Nb", "family": "dipole layers between amorphous silica and largely crystalline hafnia", "design": {"dopant": "Na", "codopant": "Nb", "share": 50}, "added_cations_1e14_per_cm2": {"Na": 3.63, "Nb": 3.63}, "method": "Learned potentials made this structure. NEP89 quenched the two films, and PET-MAD relaxed them, and then, with every mass set to 25 u, melted the middle of the stack at 5000 K, held it at 3200 K for 4.5 ps, cooled it to 1400 K in 9 ps and then to 100 K, and relaxed it. r²SCAN at 500 eV (PAW, Γ point, dipole correction) then relaxed it for up to 12 steps, towards 0.12 eV/Å. Atoms tagged 0 stayed where the potentials put them, and those tagged 2 moved as one body. The undoped stacks' and crystalline oxides' values were calculated beforehand in the DFT code, with the same PAW files. A threshold shift is the vacuum step of a blank, which is the same stack with a layer of HfO₂, less this stack's.", "check_against_measurements": "This method missed its check: for six elements, differences between mean shifts were 0.32 V off, where 0.25 was allowed and predicting no change gives 0.44. That supports a large change's direction, and not its size. The other quantities are unchecked. No measured shift was compared for Na. No measured shift was compared for Nb.", "limits": "There is no silicon channel, gate metal or fixed charge, and the layer was put at the interface by hand. The potentials have no explicit long-range electrostatics. PET-MAD's energies favour large dipoles more than r²SCAN's do, so it probably exaggerates differences between layers. The slab's free faces can set its gap. The melt's height is fixed by an assumed volume for each oxide, which the added thickness mostly repeats.", "note": "This is one small glass. Its step scatters from glass to glass by 0.6 to 1.2 V, depending on the layer, so only the mean of many is a prediction. A state's shares are as the DFT code divides it among the atoms, and another division would give other shares.", "zero_of_the_shifts": "The blank only adds HfO₂ to HfO₂, which should shift nothing, yet its vacuum step lies 0.26 ± 0.05 V from that of the stack with no layer, for an unknown cause. So the zero of these shifts is unsure by about that much, and those from the blank were mostly more negative than the measured ones.", "threshold_shift_of_all_cells_V": {"mean": -1.181, "standard_error": 0.086, "cells": 126, "mean_from_the_stack_with_no_layer": -0.92}, "r2SCAN": {"vacuum_step_hafnia_less_silica_eV": 0.54, "slab_gap_eV": 2.981, "highest_filled_state_shares": {"O": 0.94, "Si": 0.0, "Hf": 0.06, "Na": 0.0, "Nb": 0.0}, "lowest_empty_state_shares": {"O": 0.34, "Si": 0.01, "Hf": 0.03, "Na": 0.0, "Nb": 0.62}, "threshold_shift_V": -1.879, "largest_force_left_eV_per_angstrom": 0.052, "dopants": {"Na": {"effective_coordination_number": 4.81, "oxygen_bond_angstrom": 2.456, "share_of_its_oxygens_on_Si": 0.5, "share_of_its_oxygens_on_Hf": 0.59}, "Nb": {"effective_coordination_number": 4.82, "oxygen_bond_angstrom": 1.936, "share_of_its_oxygens_on_Si": 0.29, "share_of_its_oxygens_on_Hf": 0.59}}, "Si_O_Si_bridges": 42, "oxygens_on_one_Si": 12, "O_O_bonds": 0}, "structure_from_the_learned_potentials": {"cell_angstrom": [10.5, 10.5, 29.0], "elements": "O Si O O O O Si O O O Si O O O Si O O Si O Si O Si O O O Si O Si Si O Si Si O O O O Si O O O O O Si O O O O O Si Si Si Si O O O O O O O O Si O O Si Si Si O O Si O Si O Hf O O O Hf Hf Hf O O O Hf Hf O O O Hf Hf O O Hf O O O O Hf O O Hf Hf Hf O O O O O O Hf O Hf O O O O O Hf O Hf Hf O Hf O Hf O O O O O O Hf O Hf O O O O O Hf Hf O O O O Na Nb Na O Na O O Nb O O O Nb O O O O O Na Nb O", "tags": "10101111011001011011101010001011110111000010000100101010010000010110110022222221112212211212111112211222112221112121212121212121221122121211121111111111111111111111", "positions_angstrom": [[4.495, 2.535, 16.437], [9.276, 6.598, 8.809], [0.958, 9.835, 9.414], [2.996, 5.014, 5.092], [5.646, 2.529, 10.372], [8.245, 5.52, 12.498], [8.603, 4.93, 11.065], [10.007, 10.1, 11.727], [1.563, 6.036, 6.823], [8.503, 6.287, 10.163], [0.886, 9.559, 11.044], [9.256, 2.443, 7.377], [2.486, 1.594, 8.817], [2.507, 6.25, 16.037], [8.118, 1.306, 7.266], [7.234, 0.863, 14.491], [0.729, 6.884, 13.925], [5.619, 5.34, 8.363], [2.259, 0.006, 11.238], [2.407, 0.158, 9.598], [7.894, 3.611, 10.364], [3.418, 9.474, 7.346], [3.731, 4.069, 11.197], [8.483, 7.932, 8.291], [3.096, 7.871, 12.976], [4.455, 5.193, 5.795], [5.246, 6.572, 5.433], [1.819, 4.564, 6.16], [4.462, 7.84, 13.844], [4.248, 5.209, 7.453], [1.718, 7.084, 12.693], [0.392, 3.221, 10.284], [10.163, 4.534, 10.877], [10.068, 1.835, 10.367], [0.328, 7.123, 8.756], [2.018, 5.614, 12.049], [9.336, 1.086, 11.626], [7.636, 6.849, 14.834], [0.644, 3.569, 8.664], [4.739, 2.2, 7.509], [10.146, 8.079, 6.382], [4.772, 8.794, 6.771], [3.606, 7.236, 16.651], [6.522, 4.073, 7.844], [7.016, 1.912, 6.232], [3.622, 9.763, 8.949], [6.17, 6.789, 7.891], [7.772, 1.088, 11.223], [5.922, 2.996, 6.753], [5.887, 7.631, 6.518], [7.188, 2.124, 10.101], [8.675, 8.676, 6.865], [0.997, 8.019, 11.53], [8.685, 10.321, 6.914], [1.586, 3.053, 11.336], [0.257, 4.085, 6.057], [2.465, 3.141, 6.681], [6.038, 4.195, 12.452], [2.119, 8.528, 7.2], [7.323, 1.287, 8.68], [10.026, 3.853, 7.51], [3.101, 0.407, 6.613], [5.366, 3.873, 5.493], [2.514, 4.041, 12.261], [0.922, 7.451, 7.262], [5.312, 3.984, 11.061], [9.571, 1.839, 13.01], [9.201, 5.213, 7.91], [9.573, 2.9, 14.22], [5.48, 5.23, 9.947], [3.167, 1.871, 7.361], [7.318, 8.254, 6.028], [9.717, 2.391, 22.378], [8.362, 9.394, 23.838], [3.111, 5.89, 23.848], [8.362, 5.89, 23.84], [9.73, 5.889, 22.371], [7.06, 4.138, 23.477], [9.729, 9.392, 22.37], [1.58, 9.533, 19.666], [4.093, 0.637, 18.265], [6.98, 0.681, 18.614], [1.815, 7.64, 23.478], [7.067, 7.641, 23.47], [9.79, 7.475, 17.992], [8.303, 0.654, 21.888], [5.912, 2.392, 23.906], [5.28, 2.239, 18.244], [2.624, 7.837, 19.789], [3.053, 4.133, 21.897], [7.165, 6.025, 20.027], [1.807, 0.642, 23.485], [7.095, 2.462, 16.836], [6.616, 3.605, 19.204], [1.706, 2.45, 19.17], [1.663, 1.108, 16.413], [2.935, 0.574, 19.795], [0.659, 2.391, 23.908], [5.582, 4.138, 22.093], [7.966, 0.567, 16.497], [8.437, 4.268, 19.738], [4.477, 5.891, 22.376], [0.334, 4.138, 22.095], [5.922, 5.896, 23.898], [9.593, 0.726, 17.925], [7.543, 5.502, 17.517], [3.066, 7.643, 21.894], [5.581, 0.645, 22.094], [4.465, 2.392, 22.385], [9.332, 2.44, 20.276], [8.589, 0.667, 19.703], [1.884, 5.929, 19.576], [5.923, 9.389, 23.9], [7.326, 7.982, 18.14], [5.592, 7.642, 22.082], [4.203, 4.093, 18.38], [7.06, 0.643, 23.477], [9.508, 2.176, 15.713], [4.477, 9.392, 22.378], [0.501, 2.304, 17.508], [3.103, 2.394, 23.866], [8.584, 7.476, 19.713], [8.304, 4.132, 21.889], [2.819, 4.219, 19.782], [0.67, 5.894, 23.902], [9.235, 9.359, 20.234], [3.111, 9.394, 23.85], [4.346, 5.914, 20.25], [0.333, 0.645, 22.094], [3.052, 0.654, 21.899], [0.88, 5.328, 15.347], [8.222, 3.804, 14.419], [1.809, 4.138, 23.484], [8.354, 2.392, 23.857], [9.66, 5.844, 20.262], [0.344, 7.641, 22.085], [6.289, 4.616, 15.513], [8.317, 7.643, 21.884], [2.936, 2.328, 15.407], [5.666, 5.493, 18.763], [5.497, 9.034, 13.429], [0.669, 9.388, 23.901], [9.358, 3.661, 17.949], [2.967, 8.163, 17.817], [5.381, 9.258, 18.312], [6.746, 5.378, 13.926], [0.843, 9.383, 17.396], [0.285, 3.909, 14.01], [2.443, 5.69, 9.677], [8.736, 9.174, 16.045], [6.072, 10.15, 16.368], [5.602, 0.024, 14.629], [4.111, 8.2, 15.391], [4.111, 9.328, 20.282], [9.599, 5.66, 16.065], [8.057, 4.018, 16.428], [4.034, 0.936, 14.334], [1.524, 3.687, 16.424], [4.194, 2.321, 20.263], [2.874, 3.605, 13.744], [4.937, 6.641, 17.325], [9.108, 7.615, 13.227], [8.432, 7.406, 16.695], [5.169, 6.428, 13.585]]}, "structure_after_r2SCAN": {"cell_angstrom": [10.5, 10.5, 29.0], "elements": "O Si O O O O Si O O O Si O O O Si O O Si O Si O Si O O O Si O Si Si O Si Si O O O O Si O O O O O Si O O O O O Si Si Si Si O O O O O O O O Si O O Si Si Si O O Si O Si O Hf O O O Hf Hf Hf O O O Hf Hf O O O Hf Hf O O Hf O O O O Hf O O Hf Hf Hf O O O O O O Hf O Hf O O O O O Hf O Hf Hf O Hf O Hf O O O O O O Hf O Hf O O O O O Hf Hf O O O O Na Nb Na O Na O O Nb O O O Nb O O O O O Na Nb O", "tags": "10101111011001011011101010001011110111000010000100101010010000010110110022222221112212211212111112211222112221112121212121212121221122121211121111111111111111111111", "positions_angstrom": [[4.433, 2.421, 16.35], [9.276, 6.598, 8.809], [0.952, 9.827, 9.363], [2.996, 5.014, 5.092], [5.583, 2.498, 10.312], [8.147, 5.481, 12.457], [8.546, 4.908, 11.041], [9.952, 10.068, 11.638], [1.563, 6.036, 6.823], [8.48, 6.274, 10.141], [0.847, 9.536, 10.995], [9.256, 2.443, 7.377], [2.486, 1.594, 8.817], [2.512, 6.155, 15.879], [8.118, 1.306, 7.266], [7.172, 0.798, 14.373], [0.658, 6.844, 13.848], [5.619, 5.34, 8.363], [2.212, -0.011, 11.221], [2.394, 0.151, 9.592], [7.84, 3.595, 10.326], [3.418, 9.474, 7.346], [3.657, 4.037, 11.123], [8.483, 7.932, 8.291], [3.034, 7.839, 12.892], [4.455, 5.193, 5.795], [5.246, 6.572, 5.433], [1.819, 4.564, 6.16], [4.408, 7.798, 13.754], [4.248, 5.209, 7.453], [1.656, 7.052, 12.631], [0.343, 3.195, 10.272], [10.103, 4.5, 10.856], [10.007, 1.814, 10.307], [0.328, 7.123, 8.756], [1.958, 5.585, 11.972], [9.28, 1.053, 11.566], [7.548, 6.751, 14.783], [0.644, 3.569, 8.664], [4.739, 2.2, 7.509], [10.146, 8.079, 6.382], [4.772, 8.794, 6.771], [3.542, 7.184, 16.544], [6.522, 4.073, 7.844], [7.016, 1.912, 6.232], [3.622, 9.763, 8.949], [6.17, 6.789, 7.891], [7.709, 1.062, 11.198], [5.922, 2.996, 6.753], [5.887, 7.631, 6.518], [7.136, 2.112, 10.092], [8.675, 8.676, 6.865], [0.954, 7.994, 11.457], [8.685, 10.321, 6.914], [1.527, 3.003, 11.322], [0.257, 4.085, 6.057], [2.465, 3.141, 6.681], [5.96, 4.084, 12.419], [2.119, 8.528, 7.2], [7.323, 1.287, 8.68], [10.026, 3.853, 7.51], [3.101, 0.407, 6.613], [5.366, 3.873, 5.493], [2.455, 4.018, 12.22], [0.922, 7.451, 7.262], [5.24, 3.94, 11.027], [9.525, 1.793, 12.946], [9.201, 5.213, 7.91], [9.516, 2.855, 14.155], [5.453, 5.209, 9.938], [3.167, 1.871, 7.361], [7.318, 8.254, 6.028], [9.658, 2.293, 22.275], [8.303, 9.297, 23.735], [3.053, 5.793, 23.745], [8.303, 5.792, 23.737], [9.671, 5.792, 22.268], [7.002, 4.04, 23.374], [9.671, 9.294, 22.266], [1.523, 9.444, 19.579], [4.04, 0.539, 18.172], [6.922, 0.594, 18.521], [1.756, 7.542, 23.375], [7.008, 7.543, 23.366], [9.744, 7.393, 17.896], [8.245, 0.557, 21.785], [5.853, 2.295, 23.803], [5.224, 2.14, 18.161], [2.567, 7.749, 19.69], [2.995, 4.035, 21.794], [7.113, 5.932, 19.904], [1.748, 0.545, 23.382], [7.053, 2.366, 16.719], [6.584, 3.542, 19.043], [1.659, 2.36, 19.077], [1.606, 1.031, 16.331], [2.881, 0.478, 19.699], [0.601, 2.293, 23.804], [5.524, 4.04, 21.99], [7.911, 0.481, 16.393], [8.383, 4.175, 19.669], [4.419, 5.793, 22.272], [0.275, 4.04, 21.992], [5.863, 5.798, 23.795], [9.531, 0.644, 17.818], [7.473, 5.459, 17.38], [3.007, 7.545, 21.791], [5.523, 0.547, 21.99], [4.407, 2.294, 22.282], [9.278, 2.342, 20.167], [8.532, 0.572, 19.603], [1.835, 5.834, 19.458], [5.864, 9.291, 23.796], [7.287, 7.932, 18.051], [5.534, 7.544, 21.978], [4.153, 4.012, 18.266], [7.002, 0.546, 23.374], [9.47, 2.101, 15.617], [4.418, 9.295, 22.274], [0.45, 2.22, 17.429], [3.044, 2.296, 23.763], [8.536, 7.39, 19.618], [8.246, 4.034, 21.786], [2.777, 4.139, 19.678], [0.612, 5.796, 23.799], [9.176, 9.269, 20.131], [3.052, 9.296, 23.746], [4.289, 5.82, 20.144], [0.275, 0.547, 21.991], [2.994, 0.557, 21.796], [0.839, 5.257, 15.271], [8.162, 3.752, 14.36], [1.75, 4.04, 23.381], [8.295, 2.295, 23.754], [9.602, 5.747, 20.148], [0.286, 7.544, 21.982], [6.179, 4.523, 15.447], [8.258, 7.545, 21.781], [2.879, 2.244, 15.327], [5.599, 5.42, 18.656], [5.439, 8.985, 13.319], [0.611, 9.29, 23.798], [9.293, 3.582, 17.849], [2.832, 8.074, 17.693], [5.316, 9.164, 18.189], [6.641, 5.307, 13.889], [0.75, 9.308, 17.317], [0.22, 3.868, 13.914], [2.446, 5.636, 9.678], [8.683, 9.089, 15.911], [6.017, 10.095, 16.256], [5.534, -0.018, 14.522], [4.059, 8.162, 15.298], [4.055, 9.222, 20.167], [9.566, 5.598, 15.975], [7.99, 3.943, 16.371], [3.94, 0.869, 14.21], [1.448, 3.609, 16.333], [4.166, 2.23, 20.148], [2.821, 3.597, 13.699], [4.873, 6.628, 17.257], [9.024, 7.556, 13.235], [8.378, 7.337, 16.611], [5.087, 6.373, 13.486]]}, "run_times": ["melt and quench of 2 cells with the learned potential PET-MAD, 64 runs (164 atoms): 2,143 to 8,063 s each on 4 vCPUs (AMD EPYC, Intel Xeon).", "r²SCAN relaxation, 127 runs (164 atoms): 98 to 1,112 s each on 16 vCPUs (AMD EPYC, Intel Xeon).", "HSE06 single point, 3 runs (164 atoms): 463 to 929 s each on 16 vCPUs (AMD EPYC, Intel Xeon)."]}